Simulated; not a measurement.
{"formula": "SrCo2As2", "space_group": "I4/mmm", "property": "altermagnetism and spin splitting", "method": {"name": "r²SCAN", "program": "dft", "known_error": "Its classing of a given order agreed with a second analysis for all 137 antiferromagnets in our tests, so it is as sure as the calculated order and structure."}, "notes": ["In the calculated order, spins are opposed in half of the Co–Co pairs at 2.78 Å and in all at 3.93 Å. The real crystal's pattern can be another.", "The remaining notes are on the crystal's structure and ground state.", "r²SCAN can give a metal moments that are too large, or that the real one lacks, and can choose the wrong order."], "caution": "The crystal's structure or ground state is in some doubt; see the notes after the results.", "structure": {"cell": {"a": 3.934, "c": 11.778}, "sites": [["Sr", "2a", 0, 0, 0], ["Co", "4d", 0, 0.5, 0.25], ["As", "4e", 0, 0, 0.3543]], "relaxed_in": "r²SCAN", "starting_structure": "a calculated one from the Materials Project"}, "values": {"is_altermagnet": false, "largest_spin_moment_within_a_sphere_μB": 1.08}, "ground_state": {"method": "r²SCAN", "program": "dft", "energy_above_hull_meV_per_atom": 0, "magnetic_order": "antiferromagnetic"}, "notes_on_the_results": {"notes": ["It isn't an altermagnet, since a translation takes one spin's atoms to the other's, which makes the two spins' bands the same at every k-point. None of the orders that were searched is one.", "The remaining notes are on the crystal's structure and ground state.", "In its magnetic order, a distortion strains the crystal by up to 1.5%, which is averaged out in the structure that is given."]}}